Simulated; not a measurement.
{"series": "Binding of NH₂OH, to give M(III) with 1 × hydroxylamine, at a net charge of +3", "what_changes": "the element M", "about": "These values are gathered from the members' own records, and the series may have further members that aren't given here. A pair of members is compared in the methods that have both. The methods disagree on it if two put it in opposite orders, each by more than any stated margin, and it's otherwise too close to tell if one is within that margin. Signs are counted likewise. A percentage is null where the mean size is within the margin. Agreement between methods doesn't show that they're right.", "quantities": [{"quantity": "log₁₀ K of binding, with 12 outer waters", "methods_and_checks": ["Single points in def2-TZVPD and SMD water, with any CCSD(T) in a local approximation (DLPNO) and near its basis limit, on B3LYP-D4's structures and vibrations of the lowest forms that a learned potential proposed, at 25 °C. Any CCSD(T) has ωB97M-V's outer waters. All methods share their arrangements, which scatter by about 6 kJ/mol a solute, so small differences between members may be chance. Against 553 binding constants that were measured, or follow from measured constants, ωB97M-V's values with 12 outer waters were 2.5 powers of ten off on average (50% of their mean size), with a mean error of +1.8. The other methods' average misses were: PBE0-D3(BJ) 3.3, r²SCAN-D4 2.9, CCSD(T) 2.5 (on 131). Between like-charged cases that differ only in the ion or the ligand, the 2741 changes were off by 67% of their measured mean size, and 92% of the 1754 of a power of ten or more had the right sign. Within one oxidation state, the 2708 changes were off by 67% of their measured mean size, and 92% of the 1736 of a power of ten or more had the right sign. The check of ωB97M-V, whose marks were 2 powers of ten, 50% and 85%, was missed."], "members": [{"member": "Al", "note": "[Al(H₂O)₆]³⁺ + NH₂OH ⇌ [Al(NH₂OH)(H₂O)₅]³⁺ + H₂O.", "ωB97M-V": 4.3, "PBE0-D3(BJ)": 4.9, "r²SCAN-D4": 4.7, "CCSD(T)": 4.2}, {"member": "Sc", "note": "[Sc(H₂O)₇]³⁺ + NH₂OH ⇌ [Sc(NH₂OH)(H₂O)₆]³⁺ + H₂O. Its record lists a doubt.", "ωB97M-V": 5.6, "PBE0-D3(BJ)": 6.7, "r²SCAN-D4": 6.7, "CCSD(T)": 5.3}, {"member": "Ti", "note": "[Ti(H₂O)₆]³⁺ + NH₂OH ⇌ [Ti(NH₂OH)(H₂O)₅]³⁺ + H₂O.", "ωB97M-V": 3.7, "PBE0-D3(BJ)": 4.2, "r²SCAN-D4": 4.5}, {"member": "V", "note": "[V(H₂O)₆]³⁺ + NH₂OH ⇌ [V(NH₂OH)(H₂O)₅]³⁺ + H₂O.", "ωB97M-V": 3.7, "PBE0-D3(BJ)": 4.5, "r²SCAN-D4": 4.9}, {"member": "Cr", "note": "[Cr(H₂O)₆]³⁺ + NH₂OH ⇌ [Cr(NH₂OH)(H₂O)₅]³⁺ + H₂O.", "ωB97M-V": 5.0, "PBE0-D3(BJ)": 4.8, "r²SCAN-D4": 5.0}, {"member": "Fe", "note": "[Fe(H₂O)₆]³⁺ + NH₂OH ⇌ [Fe(NH₂OH)(H₂O)₅]³⁺ + H₂O.", "ωB97M-V": 5.0, "PBE0-D3(BJ)": 6.6, "r²SCAN-D4": 6.4}, {"member": "Ga", "note": "[Ga(H₂O)₆]³⁺ + NH₂OH ⇌ [Ga(NH₂OH)(H₂O)₅]³⁺ + H₂O.", "ωB97M-V": 2.8, "PBE0-D3(BJ)": 3.7, "r²SCAN-D4": 3.0, "CCSD(T)": 3.2}, {"member": "Y", "note": "[Y(H₂O)₈]³⁺ + NH₂OH ⇌ [Y(NH₂OH)(H₂O)₇]³⁺ + H₂O.", "ωB97M-V": 3.3, "PBE0-D3(BJ)": 4.6, "r²SCAN-D4": 4.3, "CCSD(T)": 3.4}, {"member": "Mo", "note": "[Mo(H₂O)₆]³⁺ + NH₂OH ⇌ [Mo(NH₂OH)(H₂O)₅]³⁺ + H₂O.", "ωB97M-V": 4.5, "PBE0-D3(BJ)": 5.2, "r²SCAN-D4": 4.9}, {"member": "Ru", "note": "[Ru(H₂O)₆]³⁺ + NH₂OH ⇌ [Ru(NH₂OH)(H₂O)₅]³⁺ + H₂O.", "ωB97M-V": 7.4, "PBE0-D3(BJ)": 8.6, "r²SCAN-D4": 8.6}, {"member": "Rh", "note": "[Rh(H₂O)₆]³⁺ + NH₂OH ⇌ [Rh(NH₂OH)(H₂O)₅]³⁺ + H₂O.", "ωB97M-V": 8.8, "PBE0-D3(BJ)": 11.3, "r²SCAN-D4": 11.1, "CCSD(T)": 10.0}, {"member": "In", "note": "[In(H₂O)₆]³⁺ + NH₂OH ⇌ [In(NH₂OH)(H₂O)₅]³⁺ + H₂O.", "ωB97M-V": 3.7, "PBE0-D3(BJ)": 4.0, "r²SCAN-D4": 3.9, "CCSD(T)": 4.0}, {"member": "La", "note": "[La(H₂O)₉]³⁺ + NH₂OH ⇌ [La(NH₂OH)(H₂O)₇]³⁺ + 2 H₂O.", "ωB97M-V": 1.6, "PBE0-D3(BJ)": 5.0, "r²SCAN-D4": 2.7}, {"member": "Ce", "note": "[Ce(H₂O)₈]³⁺ + NH₂OH ⇌ [Ce(NH₂OH)(H₂O)₇]³⁺ + H₂O.", "ωB97M-V": 1.8, "PBE0-D3(BJ)": 2.5, "r²SCAN-D4": 2.7}, {"member": "Ir", "note": "[Ir(H₂O)₆]³⁺ + NH₂OH ⇌ [Ir(NH₂OH)(H₂O)₅]³⁺ + H₂O.", "ωB97M-V": 11.0, "PBE0-D3(BJ)": 11.9, "r²SCAN-D4": 11.8, "CCSD(T)": 12.3}, {"member": "Bi", "note": "[Bi(H₂O)₈]³⁺ + NH₂OH ⇌ [Bi(NH₂OH)(H₂O)₇]³⁺ + H₂O.", "ωB97M-V": 5.4, "PBE0-D3(BJ)": 4.5, "r²SCAN-D4": 4.8, "CCSD(T)": 6.2}], "agreement": {"margin": 0.5, "all methods": {"on_each_member's_sign": {"agree": 16, "disagree": 0}, "on_each_pair's_order": {"agree": 76, "disagree": 6, "too_close_to_tell": 38}}, "PBE0-D3(BJ) against ωB97M-V": {"on_each_member's_sign": {"agree": 16, "disagree": 0}, "on_each_pair's_order": {"agree": 82, "disagree": 4, "too_close_to_tell": 34}, "mean_difference": 0.963, "mean_absolute_difference_as_percent_of_the_mean_size": 22.7, "mean_absolute_difference_in_changes_between_members_as_percent_of_their_mean_size": 39.3}, "r²SCAN-D4 against ωB97M-V": {"on_each_member's_sign": {"agree": 16, "disagree": 0}, "on_each_pair's_order": {"agree": 89, "disagree": 0, "too_close_to_tell": 31}, "mean_difference": 0.775, "mean_absolute_difference_as_percent_of_the_mean_size": 17.5, "mean_absolute_difference_in_changes_between_members_as_percent_of_their_mean_size": 27.9}, "CCSD(T) against ωB97M-V": {"on_each_member's_sign": {"agree": 8, "disagree": 0}, "on_each_pair's_order": {"agree": 24, "disagree": 0, "too_close_to_tell": 4}, "mean_difference": 0.463, "mean_absolute_difference_as_percent_of_the_mean_size": 10.0, "mean_absolute_difference_in_changes_between_members_as_percent_of_their_mean_size": 21.7}}}, {"quantity": "log₁₀ K of binding, with no outer waters", "methods_and_checks": ["Single points in def2-TZVPD and SMD water, with any CCSD(T) in a local approximation (DLPNO) and near its basis limit, on B3LYP-D4's structures and vibrations of the lowest forms that a learned potential proposed, at 25 °C. Each species' form was chosen by ωB97M-V, allowing for outer waters, and so needn't be its lowest without them, or in another method. Against 553 binding constants that were measured, or follow from measured constants, ωB97M-V's values with no outer waters were 9.3 powers of ten off on average (185% of their mean size), with a mean error of +9.3. The other methods' average misses were: PBE0-D3(BJ) 10.0, r²SCAN-D4 10.1, LC-ωPBE-D3(BJ) 10.4, CCSD(T) 9.1 (on 188). Between like-charged cases that differ only in the ion or the ligand, the 2741 changes were off by 121% of their measured mean size, and 93% of the 1754 of a power of ten or more had the right sign. Within one oxidation state, the 2708 changes were off by 120% of their measured mean size, and 93% of the 1736 of a power of ten or more had the right sign. The check of ωB97M-V, whose marks were 2 powers of ten, 50% and 85%, was missed."], "members": [{"member": "Al", "note": "[Al(H₂O)₆]³⁺ + NH₂OH ⇌ [Al(NH₂OH)(H₂O)₅]³⁺ + H₂O.", "ωB97M-V": 4.9, "PBE0-D3(BJ)": 5.8, "r²SCAN-D4": 5.6, "LC-ωPBE-D3(BJ)": 5.8, "CCSD(T)": 4.8}, {"member": "Sc", "note": "[Sc(H₂O)₇]³⁺ + NH₂OH ⇌ [Sc(NH₂OH)(H₂O)₆]³⁺ + H₂O. Its record lists a doubt.", "ωB97M-V": 4.2, "PBE0-D3(BJ)": 5.4, "r²SCAN-D4": 5.8, "LC-ωPBE-D3(BJ)": 5.0, "CCSD(T)": 3.9}, {"member": "Ti", "note": "[Ti(H₂O)₆]³⁺ + NH₂OH ⇌ [Ti(NH₂OH)(H₂O)₅]³⁺ + H₂O.", "ωB97M-V": 6.0, "PBE0-D3(BJ)": 7.4, "r²SCAN-D4": 7.9, "LC-ωPBE-D3(BJ)": 7.0}, {"member": "V", "note": "[V(H₂O)₆]³⁺ + NH₂OH ⇌ [V(NH₂OH)(H₂O)₅]³⁺ + H₂O.", "ωB97M-V": 8.0, "PBE0-D3(BJ)": 9.4, "r²SCAN-D4": 10.4, "LC-ωPBE-D3(BJ)": 8.9}, {"member": "Cr", "note": "[Cr(H₂O)₆]³⁺ + NH₂OH ⇌ [Cr(NH₂OH)(H₂O)₅]³⁺ + H₂O.", "ωB97M-V": 6.8, "PBE0-D3(BJ)": 8.0, "r²SCAN-D4": 8.5, "LC-ωPBE-D3(BJ)": 7.7}, {"member": "Fe", "note": "[Fe(H₂O)₆]³⁺ + NH₂OH ⇌ [Fe(NH₂OH)(H₂O)₅]³⁺ + H₂O.", "ωB97M-V": 7.6, "PBE0-D3(BJ)": 9.0, "r²SCAN-D4": 10.1, "LC-ωPBE-D3(BJ)": 8.9}, {"member": "Ga", "note": "[Ga(H₂O)₆]³⁺ + NH₂OH ⇌ [Ga(NH₂OH)(H₂O)₅]³⁺ + H₂O.", "ωB97M-V": 5.6, "PBE0-D3(BJ)": 6.3, "r²SCAN-D4": 6.4, "LC-ωPBE-D3(BJ)": 6.3, "CCSD(T)": 5.9}, {"member": "Y", "note": "[Y(H₂O)₈]³⁺ + NH₂OH ⇌ [Y(NH₂OH)(H₂O)₇]³⁺ + H₂O.", "ωB97M-V": 0.1, "PBE0-D3(BJ)": 1.1, "r²SCAN-D4": 1.2, "LC-ωPBE-D3(BJ)": 0.8, "CCSD(T)": 0.2}, {"member": "Mo", "note": "[Mo(H₂O)₆]³⁺ + NH₂OH ⇌ [Mo(NH₂OH)(H₂O)₅]³⁺ + H₂O.", "ωB97M-V": 6.1, "PBE0-D3(BJ)": 7.4, "r²SCAN-D4": 7.7, "LC-ωPBE-D3(BJ)": 6.8}, {"member": "Ru", "note": "[Ru(H₂O)₆]³⁺ + NH₂OH ⇌ [Ru(NH₂OH)(H₂O)₅]³⁺ + H₂O.", "ωB97M-V": 9.9, "PBE0-D3(BJ)": 11.4, "r²SCAN-D4": 11.6, "LC-ωPBE-D3(BJ)": 10.9}, {"member": "Rh", "note": "[Rh(H₂O)₆]³⁺ + NH₂OH ⇌ [Rh(NH₂OH)(H₂O)₅]³⁺ + H₂O.", "ωB97M-V": 11.9, "PBE0-D3(BJ)": 13.3, "r²SCAN-D4": 13.2, "LC-ωPBE-D3(BJ)": 12.9, "CCSD(T)": 13.1}, {"member": "In", "note": "[In(H₂O)₆]³⁺ + NH₂OH ⇌ [In(NH₂OH)(H₂O)₅]³⁺ + H₂O.", "ωB97M-V": 3.3, "PBE0-D3(BJ)": 4.3, "r²SCAN-D4": 4.3, "LC-ωPBE-D3(BJ)": 4.1, "CCSD(T)": 3.7}, {"member": "La", "note": "[La(H₂O)₉]³⁺ + NH₂OH ⇌ [La(NH₂OH)(H₂O)₇]³⁺ + 2 H₂O.", "ωB97M-V": -1.9, "PBE0-D3(BJ)": -0.1, "r²SCAN-D4": -1.4, "LC-ωPBE-D3(BJ)": -0.4}, {"member": "Ce", "note": "[Ce(H₂O)₈]³⁺ + NH₂OH ⇌ [Ce(NH₂OH)(H₂O)₇]³⁺ + H₂O.", "ωB97M-V": -0.2, "PBE0-D3(BJ)": 1.0, "r²SCAN-D4": 1.4, "LC-ωPBE-D3(BJ)": 0.6}, {"member": "Ir", "note": "[Ir(H₂O)₆]³⁺ + NH₂OH ⇌ [Ir(NH₂OH)(H₂O)₅]³⁺ + H₂O.", "ωB97M-V": 12.2, "PBE0-D3(BJ)": 13.8, "r²SCAN-D4": 13.8, "LC-ωPBE-D3(BJ)": 13.0, "CCSD(T)": 13.6}, {"member": "Bi", "note": "[Bi(H₂O)₈]³⁺ + NH₂OH ⇌ [Bi(NH₂OH)(H₂O)₇]³⁺ + H₂O.", "ωB97M-V": 3.2, "PBE0-D3(BJ)": 4.0, "r²SCAN-D4": 4.1, "LC-ωPBE-D3(BJ)": 3.8, "CCSD(T)": 4.0}], "agreement": {"margin": 0.5, "all methods": {"on_each_member's_sign": {"agree": 13, "disagree": 0, "too_close_to_tell": 3}, "on_each_pair's_order": {"agree": 109, "disagree": 0, "too_close_to_tell": 11}}, "PBE0-D3(BJ) against ωB97M-V": {"on_each_member's_sign": {"agree": 13, "disagree": 0, "too_close_to_tell": 3}, "on_each_pair's_order": {"agree": 111, "disagree": 0, "too_close_to_tell": 9}, "mean_difference": 1.24, "mean_absolute_difference_as_percent_of_the_mean_size": 21.5, "mean_absolute_difference_in_changes_between_members_as_percent_of_their_mean_size": 7.3}, "r²SCAN-D4 against ωB97M-V": {"on_each_member's_sign": {"agree": 14, "disagree": 0, "too_close_to_tell": 2}, "on_each_pair's_order": {"agree": 112, "disagree": 0, "too_close_to_tell": 8}, "mean_difference": 1.43, "mean_absolute_difference_as_percent_of_the_mean_size": 24.9, "mean_absolute_difference_in_changes_between_members_as_percent_of_their_mean_size": 14.1}, "LC-ωPBE-D3(BJ) against ωB97M-V": {"on_each_member's_sign": {"agree": 13, "disagree": 0, "too_close_to_tell": 3}, "on_each_pair's_order": {"agree": 112, "disagree": 0, "too_close_to_tell": 8}, "mean_difference": 0.9, "mean_absolute_difference_as_percent_of_the_mean_size": 15.7, "mean_absolute_difference_in_changes_between_members_as_percent_of_their_mean_size": 5.2}, "CCSD(T) against ωB97M-V": {"on_each_member's_sign": {"agree": 7, "disagree": 0, "too_close_to_tell": 1}, "on_each_pair's_order": {"agree": 24, "disagree": 0, "too_close_to_tell": 4}, "mean_difference": 0.475, "mean_absolute_difference_as_percent_of_the_mean_size": 10.1, "mean_absolute_difference_in_changes_between_members_as_percent_of_their_mean_size": 15.2}}}, {"quantity": "the product's shortest bond from the centre to that ligand, in Å", "methods_and_checks": ["B3LYP-D4 in C-PCM water, with no outer waters. Each species' form was chosen by ωB97M-V, allowing for outer waters, and so needn't be its lowest without them, or in another method."], "members": [{"member": "Al", "note": "In [Al(NH₂OH)(H₂O)₅]³⁺.", "B3LYP-D4": 1.834}, {"member": "Sc", "note": "In [Sc(NH₂OH)(H₂O)₆]³⁺.", "B3LYP-D4": 2.04}, {"member": "Ti", "note": "In [Ti(NH₂OH)(H₂O)₅]³⁺.", "B3LYP-D4": 1.918}, {"member": "V", "note": "In [V(NH₂OH)(H₂O)₅]³⁺.", "B3LYP-D4": 1.882}, {"member": "Cr", "note": "In [Cr(NH₂OH)(H₂O)₅]³⁺.", "B3LYP-D4": 1.909}, {"member": "Fe", "note": "In [Fe(NH₂OH)(H₂O)₅]³⁺.", "B3LYP-D4": 1.902}, {"member": "Ga", "note": "In [Ga(NH₂OH)(H₂O)₅]³⁺.", "B3LYP-D4": 1.917}, {"member": "Y", "note": "In [Y(NH₂OH)(H₂O)₇]³⁺.", "B3LYP-D4": 2.262}, {"member": "Mo", "note": "In [Mo(NH₂OH)(H₂O)₅]³⁺.", "B3LYP-D4": 2.045}, {"member": "Ru", "note": "In [Ru(NH₂OH)(H₂O)₅]³⁺.", "B3LYP-D4": 2.067}, {"member": "Rh", "note": "In [Rh(NH₂OH)(H₂O)₅]³⁺.", "B3LYP-D4": 2.021}, {"member": "In", "note": "In [In(NH₂OH)(H₂O)₅]³⁺.", "B3LYP-D4": 2.117}, {"member": "La", "note": "In [La(NH₂OH)(H₂O)₇]³⁺.", "B3LYP-D4": 2.462}, {"member": "Ce", "note": "In [Ce(NH₂OH)(H₂O)₇]³⁺.", "B3LYP-D4": 2.362}, {"member": "Ir", "note": "In [Ir(NH₂OH)(H₂O)₅]³⁺.", "B3LYP-D4": 2.04}, {"member": "Bi", "note": "In [Bi(NH₂OH)(H₂O)₇]³⁺.", "B3LYP-D4": 2.306}]}]}